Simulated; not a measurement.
{"formula": "Fr3MnBr5", "space_group": "I4/mcm", "property": "band gap", "method": {"name": "HSE06, without phonons or spin–orbit coupling, but for the values that name the coupling", "program": "dft"}, "notes": ["Excitations within a partly filled d shell can absorb light far below this gap.", "That is with the moments along c, and is only an estimate, since a magnet's band edges may be other states in the two methods.", "The remaining notes are on the crystal's structure and ground state.", "Nearly all the compounds of Fr from which the hull is built are copies of like elements' compounds, so a missing competing phase is likelier than usual.", "r²SCAN+U+rVV10 can choose the wrong magnetic order, or give one to a crystal that really has none."], "caution": "The crystal's structure or ground state is in some doubt; see the notes after the results.", "structure": {"cell": {"a": 9.636, "c": 15.607}, "sites": [["Fr", "4a", 0, 0, 0.25], ["Fr", "8h", 0.1563, 0.6563, 0], ["Mn", "4b", 0, 0.5, 0.25], ["Br", "4c", 0, 0, 0], ["Br", "16l", 0.1483, 0.6483, 0.3442]], "relaxed_in": "r²SCAN+U+rVV10 (U = 1.7 eV on Mn)", "starting_structure": "a guess, made by putting other elements into another crystal's structure, with its cell estimated from like compounds, by learned potentials and a fit to DFT's volumes"}, "values": {"band_gap_eV": 4.62, "gap_type": "direct", "valence_top_at": "Γ", "conduction_bottom_at": "Γ", "least_direct_gap_eV": 4.62, "band_gap_with_spin_orbit_eV": 4.45, "sizes_of_the_largest_moments_within_atomic_spheres_μB": {"Mn": 4.41}}, "ground_state": {"method": "r²SCAN+U+rVV10", "program": "dft", "energy_above_hull_meV_per_atom": 16, "band_gap_eV": 3.96, "band_gap_with_spin_orbit_eV": 3.79, "magnetic_order": "ferromagnetic", "kind_of_order_is_decided_in_this_method": false}, "notes_on_the_results": {"notes": ["Both edges belong to the majority spin.", "The gap with spin–orbit coupling is HSE06's, less the 0.17 eV that the coupling takes from the gap in r²SCAN+U+rVV10 on this structure.", "The remaining notes are on the crystal's structure and ground state.", "The magnetic order is undecided, since the lowest states are too close to rank with confidence.", "The gap depends on the order: in r²SCAN+U+rVV10 and on the same k-points, another state, with opposed spins and no net moment, has a gap that is 0.16 eV wider."], "on_the_method": {"known_error": "We have no test on such salts of divalent manganese, and in our tests on ten ionic halides without moments, to which it gave 4 to 6 eV, HSE06 was 1.1 to 2.6 eV narrower than the measured band gap."}}, "run_times": {"this_property": ["HSE06 single point with band energies (18 atoms, 2×2×2 k-mesh, bands at 1 k-point, spin-polarised): 28 s on 32 vCPUs (Intel Xeon)."]}}